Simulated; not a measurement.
{"formula": "InCr5Se8", "space_group": "F-43m", "property": "electric field gradients and quadrupole couplings", "method": {"name": "r²SCAN", "program": "dft", "known_error": "In our tests on 74 crystals, none a known magnet or with a U, 83 quadrupole couplings lay typically 10% from the measured ones, but small ones can be far off, and in four salts with nearly degenerate d orbitals Fe's Mössbauer splittings were mostly 1.6 to 3 times too large."}, "notes": ["The gradients are for atoms at rest. Vzz is the tensor's principal value of largest size. A coupling is the size of eQVzz/h, for the isotope's tabulated quadrupole moment Q (Stone, IAEA, INDC(NDS)-0833, 2021). A site's number counts its element's sites in the structure's order.", "Spin–orbit coupling is left out, which can move the gradients at and beside In. In our tests it moved some heavy elements' by next to nothing, and Bi's in Bi₂Se₃ by over half.", "The gradients are those of the magnetic state, whose order, uneven filling of the orbitals or slight distortion can give a site a gradient or an asymmetry that the structure's symmetry forbids. Where it makes a site's atoms differ, the largest is given. An NQR line leaves out the hyperfine field of that order, which would split it.", "The remaining notes are on the crystal's structure and ground state.", "r²SCAN can give a metal moments that are too large, or that the real one lacks, and can choose the wrong order.", "r²SCAN's large moments on Cr made several metals' volumes over 5% too large in our tests."], "caution": "Some of these results are doubtful; see the notes after them.", "structure": {"cell": {"a": 10.749}, "sites": [["In", "4a", 0, 0, 0], ["Cr", "4c", 0.25, 0.25, 0.25], ["Cr", "16e", 0.6213, 0.6213, 0.6213], ["Se", "16e", 0.3853, 0.3853, 0.3853], ["Se", "16e", 0.8611, 0.8611, 0.8611]], "relaxed_in": "r²SCAN", "starting_structure": "a guess, made by putting other elements into a known structure and scaling its cell"}, "values": {"sites": {"In": {"Vzz_1e21_V_per_m2": 0.0}, "Cr1": {"Vzz_1e21_V_per_m2": 0.0}, "Cr2": {"Vzz_1e21_V_per_m2": -1.05, "asymmetry": 0.0, "Vzz_axis": "along ⟨111⟩", "isotope": "53Cr", "quadrupole_coupling_size_MHz": 3.82, "highest_NQR_line_MHz": 1.91}, "Se1": {"Vzz_1e21_V_per_m2": 0.31, "asymmetry": 0.0}, "Se2": {"Vzz_1e21_V_per_m2": 15.5, "asymmetry": 0.0}}}, "ground_state": {"method": "r²SCAN", "program": "dft", "energy_above_hull_meV_per_atom": 0, "magnetic_order": "ferromagnetic"}, "notes_on_the_results": {"notes": ["By Löwdin's projections, Cr2's d orbitals hold 4.70 electrons, and dxy + dx²−y² − (dxz + dyz)/2 − dz² is −0.02, with z along the axis of Vzz. These counts move charge from anions to cations, so they compare only between sites with like neighbours, and to about 0.03 electron. A positive imbalance makes Vzz more positive, but uneven p orbitals, which aren't counted, often outweigh it.", "At Se1 and Se2, a coarser mesh of k-points may change the gradient by up to a quarter, or by 0.04 × 10²¹ V/m² where it is small.", "The remaining notes are on the crystal's structure and ground state.", "The Cr ions lie on a symmetry axis and, by a rough count from the net moment, may have their d level partly filled, and no run started from a Jahn–Teller distortion that alternates from ion to ion. So r²SCAN could have missed a gap that needs such a distortion, or an order of the orbitals or charges.", "The ground state's bands, in r²SCAN, touch or overlap only slightly, and that functional can close a real gap."]}, "run_times": {"this_property": ["r²SCAN single point with electric field gradients, 2 runs (14 atoms, spin-polarised): 24 s (7×7×7 k-mesh) and 71 s (9×9×9 k-mesh) on 16 vCPUs.", "r²SCAN single point (14 atoms, 7×7×7 k-mesh, spin-polarised): 33 s on 16 vCPUs (AMD EPYC).", "Together these used 34 vCPU-minutes."]}}